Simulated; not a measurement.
{"formula": "LaFeHf2N4", "space_group": "Cmcm", "property": "orbital make-up of the electronic states", "method": {"name": "r²SCAN, with Löwdin's projections of the states", "program": "our DFT code", "known_error": "In our tests on 61 crystals, our DFT code and VASP agreed within 0.05 eV on a centre and 1 point on a share nine times in ten, but another choice of orbitals often changes a share by 10 to 60% of itself, and typically moves a centre by 0.1 eV, or by 0.3 for an early metal's d and 0.7 for a metal's p."}, "notes": ["Our DFT code projects the states on free atoms' orbitals, made orthogonal by Löwdin's method, and our own script averages over energy, so counts and shares are approximate.", "A shell's centre is the mean energy of the middle 80% of its filled states, over all its element's atoms, and its marks are the means around their 10% and 90% points. Its count includes its share of the bonds, so a formally empty shell has one too.", "What a shell has below the lowest energy that is counted, as in the 2s bands of N, O and F, is left out, so its count can be short.", "Energies are from the Fermi level, and states are counted down to −12 eV. A shell may have gaps between its marks, so its centre is a mean and needn't be a level. Weight in a distant band can pull a mark far out, and the centre too.", "Densities of states are of both spins, and are converged to about 5%, except beside narrow peaks and in dips. Those at the Fermi level are averaged over about 0.1 eV, so beside a steep edge they take in its tail.", "The rest of the states lies in shells that aren't named, such as most elements' outer s, or in no orbital, as between the atoms. Most metals' empty p shells aren't projected on, so their neighbours' counts and shares take in part of that weight.", "The d shell of La is wide enough to take in part of the neighbours' states, so its weight in the filled states and at the Fermi level can be too high.", "The f shell of La is empty in the free atom, so its count is mixed in from other states, and its weight in the filled states and at the Fermi level depends much on the projection.", "These states are calculated without spin–orbit coupling, which would split Hf 5d.", "The remaining notes are on the crystal's structure and ground state.", "r²SCAN can give a metal moments that are too large, or that the real one lacks, and can choose the wrong order.", "r²SCAN puts the magnetic metals Cr, Fe and Co too low in energy beside many of their compounds, so this crystal's energy above the hull may be too high."], "caution": "The crystal's structure or ground state is in some doubt; see the notes after the results.", "values": {"filled_shells": {"La 5d": {"electrons_per_atom": 1.5, "centre_eV": -3.97, "lower_mark_eV": -6.2, "upper_mark_eV": -1.0}, "La 4f": {"electrons_per_atom": 0.3, "centre_eV": -2.69, "lower_mark_eV": -5.5, "upper_mark_eV": -0.4}, "Fe 3d": {"electrons_per_atom": 6.5, "centre_eV": -2.74, "lower_mark_eV": -5.7, "upper_mark_eV": -0.5}, "Hf 5d": {"electrons_per_atom": 2.1, "centre_eV": -4.39, "lower_mark_eV": -6.3, "upper_mark_eV": -1.4}, "N 2p": {"electrons_per_atom": 4.1, "centre_eV": -4.45, "lower_mark_eV": -6.2, "upper_mark_eV": -2.1}}, "states_at_the_fermi_level_per_eV_per_atom": 0.18, "mean_states_per_eV_per_atom_in_ranges_from_the_fermi_level": {"−1.5 to 0 eV": 0.33, "−0.3 to 0 eV": 0.31, "0 to 0.3 eV": 0.17, "0 to 1.5 eV": 0.28}, "shares_at_the_fermi_level_percent": {"Fe 3d": 53, "N 2p": 20, "Hf 5d": 16, "La 5d": 5, "La 4f": 3, "the rest": 3}, "states_at_the_fermi_level_per_eV_per_atom_of_its_element": {"La 5d": 0.073, "La 4f": 0.042, "Fe 3d": 0.76, "Hf 5d": 0.11, "N 2p": 0.071}}, "structure": {"cell": {"a": 3.288, "b": 11.053, "c": 11.155}, "sites": [["La", "4c", 0, 0.1021, 0.25], ["Fe", "4c", 0, 0.8403, 0.25], ["Hf", "8f", 0, 0.3659, 0.0526], ["N", "4a", 0, 0, 0], ["N", "4c", 0, 0.4366, 0.25], ["N", "8f", 0, 0.2624, 0.6081]], "relaxed_in": "r²SCAN", "starting_structure": "a calculated one from the Alexandria database"}, "ground_state": {"method": "r²SCAN", "program": "our DFT code", "energy_above_hull_meV_per_atom": 85, "magnetic_order": "antiferromagnetic"}, "notes_on_the_results": {"notes": ["Within 1.5 eV of the Fermi level the density of states, per eV and atom and averaged over about 0.1 eV, is highest (0.64) at −1.45 eV. It stays above half of that from −2.12 to −1.07 eV, which reaches beyond those 1.5 eV. Within 1.5 eV of the Fermi level it is lowest (0.14) at −0.85 eV.", "The remaining notes are on the crystal's structure and ground state.", "In its magnetic order, a distortion strains the crystal by up to 0.2% and shifts atoms by up to 0.02 Å, which is averaged out in the structure that is given.", "The ground state's bands, in r²SCAN, touch or overlap only slightly, and that functional can close a real gap."]}, "run_times": {"this_property": ["Our DFT code, r²SCAN single point with density of states (32 atoms, 168 k-points, 792-point k-mesh for the density of states, spin-polarised): 4.9 min on 16 vCPUs (Intel Xeon)."]}}